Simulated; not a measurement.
{"formula": "Yb2CdS4", "space_group": "Fd-3m", "property": "relaxed structure and ground state", "method": {"name": "r²SCAN+D4", "program": "dft", "in_general": "The crystal is relaxed with density functional theory in a plane-wave PAW code, using r²SCAN+D4, with spin. That is r²SCAN, a meta-GGA functional, with the D4 correction for dispersion forces. DFT starts from a learned potential's guess (PET-MAD or PET-OMat) where that lies near the starting structure, and from the starting structure too where the guess goes far. A few collinear magnetic orders are tried wherever a moment survives, and the relaxation keeps the starting symmetry unless such an order lowers it. All this is at 0 K, for perfectly ordered crystals, without zero-point energy, spin–orbit coupling or a Hubbard U. D4 adds an attraction between pairs of atoms, whose strength goes by their elements, their numbers of neighbours and their estimated charges, and a term for triples. For many elements the pairs' strength can change abruptly with the number of neighbours, which put steps of up to 40 meV per atom in the energies of their measured crystals as we scaled the cells. Such steps turned up with Be, Na, Mg, K, Ca, Cr, Mn, Fe, Co, Ni, Rb, Sr, Tc, Ru, Pd, In, Sn, Cs, Ba, Eu, Re, Os, Tl and Pb, though seldom with some of them. Smaller ones, of up to about 7 meV per atom, also turned up with some of the other elements, most often Mo and W.", "caveats": ["r²SCAN binds trivalent Yb too weakly, by about 0.6 eV for each Yb atom beyond its usual error, and divalent YbCl₂ by 0.4, in our tests against measurement. It also puts Yb's filled 4f levels too high, which narrows the gap of a compound of divalent Yb or closes it.", "The ground state's runs didn't search the filling of the open d or f shell, so a state of lower energy, perhaps with a gap, may have been missed."]}, "notes": ["r²SCAN binds trivalent Yb too weakly, by about 0.6 eV for each Yb atom beyond its usual error, and divalent YbCl₂ by 0.4, in our tests against measurement. It also puts Yb's filled 4f levels too high, which narrows the gap of a compound of divalent Yb or closes it."], "caution": "Some of these results are doubtful; see the notes after them.", "values": {"volume_Å3_per_atom": 24.3, "density_g_per_cm3": 5.73, "formation_energy_eV_per_atom": -1.7, "band_gap_eV": 0.0, "magnetic_order": "antiferromagnetic", "net_spin_moment_μB_per_formula_unit": 0.0, "largest_atomic_spin_moment_μB": 0.75}, "structure": {"origin_choice": 2, "cell": {"a": 11.082}, "sites": [["Yb", "16c", 0, 0, 0], ["Cd", "8b", 0.375, 0.375, 0.375], ["S", "32e", 0.2425, 0.2425, 0.2425]], "relaxed_in": "r²SCAN+D4", "starting_structure": "a calculated one from the Materials Project", "before_relaxation": {"space_group": "Fd-3m", "origin_choice": 2, "cell": {"a": 11.348}, "sites": [["Yb", "16c", 0, 0, 0], ["Cd", "8b", 0.375, 0.375, 0.375], ["S", "32e", 0.2451, 0.2451, 0.2451]]}}, "notes_on_the_results": {"notes": ["Relaxed Yb₂CdS₄: space group Fd-3m, 14 atoms in the primitive cell, 24.30 Å³ per atom, 5.73 g/cm³", "Neighbours: Yb has 6 S at 2.69 Å [YbS₆ octahedron, angles 86 to 94°]. Cd has 4 S at 2.54 Å [CdS₄ tetrahedron]. S has 1 Cd at 2.54 Å and 3 Yb at 2.69 Å. The shortest Yb–Yb distance is 3.92 Å.", "Formation energy: −1.700 eV per atom, from fcc Yb (space group Fm-3m), hcp Cd (space group P6_3/mmc) and orthorhombic S₈ (space group Fddd).", "Magnetism: undecided, since the states that were compared may fill their orbitals differently. The results here are for the one that ends lowest, which is antiferromagnetic, with no net moment. Spins are opposed in 2/3 of the Yb–Yb pairs at 3.92 Å. The spins form (210) layers 1.2 Å apart, two up and two down. The moments within atomic spheres, whose radii are about 0.4 of each atom's shortest bond and so grow with it, are Yb ±0.75 μB.", "This is the lowest state found from 20 collinear starts. On one structure close to the final one, rougher runs with fewer k-points give the states these energies in meV per Yb, by the share of Yb–Yb pairs that are opposed: 2/3 at 3.92 Å, none at 6.77 Å and all at 6.79 Å, −29; this order (2/3 at 3.92 Å, none at 6.77 Å and half at 6.79 Å), −29; 2/3 at 3.92 Å, all at 6.77 Å and half at 6.79 Å, −28; 1/3 at 3.92 Å, half at 6.77 Å and 3/4 at 6.79 Å, −25; parallel, 0. With each relaxed and with the full k-points, this state lies 30 meV per Yb below parallel spins. The order that is lowest in the list ends 2.5 meV per Yb above this one. The list leaves out further states, from −8.4 up.", "The starting symmetry leaves electrons in a partly filled degenerate level, so strains that split it were tried too, and led to this state. Parallel spins weren't found with it split alike, so the difference between the two isn't a coupling of spins alone, and isn't counted as one.", "Spin–orbit coupling, which is left out here, splits an f shell's levels by itself, so the real crystal may have no such gain and no such distortion.", "Band gap (r²SCAN+D4): none, as the valence and conduction bands overlap, by at least 0.09 eV. The density of states at the Fermi level, averaged over about 0.1 eV, is 0.27 per eV per atom."]}, "run_times": {"this_calculation": ["r²SCAN+D4 single point, 14 runs (14 atoms): from 11 s (5×5×5 k-mesh, light settings) to 3.9 min (4×4×4 k-mesh, spin-polarised, light settings) on 4 vCPUs, summing to 15 min.", "r²SCAN+D4 single point, 15 runs (spin-polarised): from 27 s (14 atoms, 7×7×7 k-mesh) to 10 min (28 atoms, 216 k-points) on 16 vCPUs, summing to 42 min.", "r²SCAN+D4 relaxation, 4 runs (spin-polarised): from 84 s (14 atoms, 5×5×5 k-mesh, 6 steps) to 27 min (28 atoms, 150 k-points, 5 steps) on 16 vCPUs, summing to 40 min.", "r²SCAN+D4 single point with band energies, 3 runs (28 atoms, 150 k-points, spin-polarised): from 5.9 min (bands at 5 k-points) to 8.4 min (bands at 58 k-points) on 16 vCPUs (Intel Xeon), summing to 21 min.", "Together these used 29 vCPU-hours."]}}